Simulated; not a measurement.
{"formula": "InSe", "space_group": "Fm-3m", "property": "surface energy and work function", "of": {"face": "(1 0 0)", "termination": "InSe, with InSe at 2.93 Å beneath it as cut"}, "method": {"name": "r²SCAN on a slab", "program": "dft", "known_error": "In our r²SCAN tests, work functions were 0.2 eV too low on average and up to 0.7 (37 faces of 16 crystals), and five elements' mean surface energies within 21% of measurement; compounds' are untested."}, "notes": ["The surface stress is rough: in our test on one face of a metal, it went from 0.8 to 1.9 N/m with the mesh and the thickness.", "The cut breaks 11.6 In–Se (2.93 Å) bonds per nm², for the two new faces together.", "The slab is bare and stoichiometric. A learned potential (PET-OMat) chose its cut and starting positions, from which r²SCAN relaxed it. A reconstruction may have been missed, and no other thickness was tried."], "caution": "Some of these results are doubtful; see the notes after them.", "values": {"surface_energy_J_per_m2": 0.26, "work_function_eV": 4.19, "tensile_surface_stress_averaged_over_directions_N_per_m": 1.7, "outer_atoms_move_out_from_slab_middle_A": {"In": 0.0, "Se": 0.1}}, "measured": ["Measured on InSe (R3m): work function 4.5 eV ((001) face, XPS secondary-electron cutoff)."], "structure": {"cell": {"a": 5.862}, "sites": [["In", "4a", 0, 0, 0], ["Se", "4b", 0.5, 0.5, 0.5]], "relaxed_in": "r²SCAN", "starting_structure": "a calculated one from the Materials Cloud three-dimensional crystals database, as copied in the data set Massive Atomic Diversity", "slab": {"atoms": 10, "thickness_A": 14.7, "surface_cell": {"a": 4.14, "b": 4.14, "gamma": 90.0}}}, "ground_state": {"method": "r²SCAN", "program": "dft", "energy_above_hull_meV_per_atom": 134, "magnetic_order": "none"}, "notes_on_the_results": {"notes": ["The atoms of so soft a crystal can stay where the learned potential left them, with forces under the limit, so the outer atoms' moves are unsure.", "The remaining notes are on the crystal's structure and ground state.", "The crystal lies 134 meV per atom above another structure of this formula, one from the Materials Project in space group P6_3/mmc."]}, "run_times": {"this_property": ["The learned potential PET-OMat, first guess at the structure, which DFT may not use (2 atoms): 8 s on 4 vCPUs (Intel Xeon).", "The learned potential PET-OMat, screening and relaxations of candidate slabs, 3 runs (at most 112 atoms): from 21 s (1 face) to 48 s (7 faces) on 16 vCPUs, summing to 95 s.", "r²SCAN relaxation in a fixed cell, 4 runs (cell with vacuum): from 10 s (10 atoms, 81 k-points, 5 steps) to 55 s (32 atoms, 35 k-points, 12 steps) on 16 vCPUs (AMD EPYC), summing to 2.2 min.", "r²SCAN single point, 3 runs (cell with vacuum): from 25 s (16 atoms, 140 k-points) to 42 s (20 atoms, 112 k-points) on 16 vCPUs (AMD EPYC), summing to 1.7 min.", "r²SCAN single point, 5 runs: from 24 s (10 atoms, 196 k-points, cell with vacuum) to 72 s (4 atoms, 2,240 k-points) on 4 vCPUs (AMD EPYC), summing to 3.6 min.", "Together these used 1.7 vCPU-hours.", "These runs were for 4 cuts of its faces together."]}}